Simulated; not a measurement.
{"formula": "Ti3PdC", "space_group": "Cmcm", "property": "optical response and colour of a metal", "method": {"name": "r²SCAN", "program": "dft", "known_error": "In our tests on 21 metals, its reflectance near 633 nm missed the measured one by 4 percentage points in the median, but by 19 to 28 in copper, TiN and AuAl₂, and in an earlier test by 38 in VN."}, "notes": ["The spectrum is that of independent particles, without local fields or spin–orbit coupling. The free electrons' damping isn't calculated, but taken as 0.1 eV. The transitions between bands are smeared by 0.1 eV, and their lifetimes, which would smooth peaks and dips, are left out.", "A reflectance is a flat surface's at normal incidence, and the colour is that of its mirror reflection in daylight. They and ε are means over polarisations. The film is free-standing and has that mean ε, and the sunlight is AM1.5G. The sphere is far smaller than the wavelength, and a value for a range is a mean over photon energy. The dip is the lowest clear local minimum from 390 to 750 nm, and its place is only rough.", "The lowest plasmon is taken as the first energy at which ε₁ rises through zero with an ε₂ under 2, or under 5 if that zero is sharp. The strongest peak of energy loss can lie far higher. Over 8 eV ε₁ often grazes zero, so the plasmon can be many eV wide, and another zero could have counted. Its energy hasn't been tested against measurement."], "structure": {"cell": {"a": 3.05, "b": 11.146, "c": 8.324}, "sites": [["Ti", "4c", 0, 0.0493, 0.25], ["Ti", "8f", 0, 0.3773, 0.0557], ["Pd", "4c", 0, 0.7465, 0.25], ["C", "4a", 0, 0, 0]], "relaxed_in": "r²SCAN", "starting_structure": "a calculated one from the Alexandria database"}, "values": {"unscreened_plasma_energy_of_free_electrons_eV": 2.61, "least_unscreened_plasma_energy_over_polarisations_eV": 1.71, "polarisation_of_plasmon_and_onset": "along a", "lowest_plasmon_eV": 14.0, "interband_onset_eV": null, "reflectance_percent": {"450 nm": 42, "550 nm": 48, "633 nm": 58, "650 nm": 57}, "permittivity_at_633_nm": {"ε1": -3.4, "ε2": 20}, "dip_in_reflectance": {"wavelength_nm": 420, "reflectance_percent": 40}, "interband_ε2": {"0.5 eV": 67, "0.75 eV": 50, "1 eV": 46, "1.25 eV": 33, "1.5 eV": 24, "2 eV": 18, "3 eV": 12, "5 eV": 9.3}, "plasmonic_quality_−ε1/ε2_at_633_nm": 0.17, "colour_CIELAB": {"L*": 76, "a*": 4, "b*": 8, "C*": 9}, "sunlight_absorbed_by_an_opaque_piece_percent": 43, "daylight_through_a_10_nm_film_percent": 30, "width_of_hyperbolic_range_eV": 0.0, "absorption_of_a_small_sphere_in_water_um2_per_um3": {"400 to 700 nm": 17, "700 to 1350 nm": 5.0}, "mean_interband_ε2_from_800_to_2500_nm": 42}, "ground_state": {"method": "r²SCAN", "program": "dft", "energy_above_hull_meV_per_atom": 13, "magnetic_order": "none"}, "notes_on_the_results": {"notes": ["The free electrons' plasma energy is 2.61 eV (3.6 along a, 1.7 along b and 2.2 along c). The plasmon is given for light polarised along a, where the crystal conducts best. That polarisation's ε₁ first rises through zero at 2.85 eV, but with an ε₂ of 11 that is too damped to count as a plasmon. The lowest zero that is sharp, or has little loss, is the plasmon at 14.00 eV.", "Up to 8 eV, the mean ε₂ of the transitions between bands has a local peak of 14 at 3.8 eV. For light polarised along a, the ε₂ of the transitions between bands is already over 1 at 0.3 eV, the lowest energy that is looked at, so no onset is given. A clear window, in which it stays under 1 just above the plasmon, is looked for only where the plasmon lies under 5 eV.", "At 633 nm, by axis, ε is −4.6 + 19i along a, 1.6 + 23i along b and −7.1 + 17i along c. Depending on the polarisation, it reflects 58% along a, 55% along b and 61% along c, a contrast of 6 points.", "The absorption of a small sphere of it in water has no strong, clear peak between 0.5 and 5 eV, but rises to 55 μm² per μm³ by 5 eV. The sphere's plasmon needs ε₁ near −3.5 and a small ε₂.", "From 0.3 eV, the lowest energy that is looked at, to 2.00 eV, ε₁ is negative for one polarisation and positive for another, and that is the widest of several such stretches. But to count as hyperbolic it has to be larger in size than ε₂ in both, and no such range is 0.05 eV wide. Within that stretch it comes nearest at 0.44 eV, where ε is −89 + 120i along a, 31 + 52i along b and 19 + 76i along c."]}, "run_times": {"this_property": ["r²SCAN single point with independent-particle optics (10 atoms, 432 k-points, 216-point k-mesh for the optics, 145 bands, k·p interpolation between the k-points): 1.9 min on 4 vCPUs (AMD EPYC)."]}}